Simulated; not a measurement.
{"formula": "NbV3O8", "space_group": "Cm", "property": "relaxed structure and formation energy", "method": {"name": "r²SCAN+U (U = 1 eV on V)", "program": "dft", "known_error": "On oxides and halides with a U in our tests, it missed measured formation enthalpies by 0.03 eV per atom and volumes by 1% on average. Its competing phases and elements may have used any of our builds. Put on one zero, their energies agreed within 0.13 meV per atom in nine of ten, but about one magnetic run in fifty ended in another state."}, "notes": ["A learned potential took the relaxation's first steps, and DFT finished it. No distortion of lower symmetry was looked for, except any that an order of spins or orbitals brings, so the crystal may be unstable against one.", "The hull is built from a list of measured and predicted phases of these elements, in the same method. Most of those were relaxed by a learned potential and then loosely by DFT, which in a few left the potential's cell as it was.", "The energies of the metals with a U, and of O₂, F₂ and Cl₂, each have a shift that is fitted to measured formation enthalpies.", "A label such as V1 counts that element's sites, in the structure's order.", "The formation energy is relative to bcc Nb, V's fitted energy and O₂'s fitted energy.", "Our list of phases has no other structure of this formula, so none was compared.", "The relaxed crystal is itself among the listed phases, one from the Materials Project.", "Its gap is called direct or indirect in the zone of the magnetic cell, which is twice as large as the crystal's primitive cell and folds its bands.", "In our tests on oxides, the gap in r²SCAN with a U missed measured ones by 0.5 eV on average, and was about as often too wide as too narrow.", "r²SCAN+U can choose the wrong magnetic order, or give one to a crystal that really has none."], "caution": "Some of these results are doubtful; see the notes after them.", "structure": {"cell": {"a": 12.191, "b": 3.794, "c": 6.59, "beta": 106.45}, "sites": [["Nb", "2a", 0, 0, 0], ["V", "2a", 0.0998, 0, 0.5808], ["V", "2a", 0.2956, 0, 0.9725], ["V", "2a", 0.3963, 0, 0.5445], ["O", "2a", 0.0635, 0, 0.2816], ["O", "2a", 0.1352, 0, 0.9068], ["O", "2a", 0.2497, 0, 0.6453], ["O", "2a", 0.3332, 0, 0.2889], ["O", "2a", 0.4617, 0, 0.9357], ["O", "2a", 0.5569, 0, 0.5713], ["O", "2a", 0.8342, 0, 0.9837], ["O", "2a", 0.9371, 0, 0.6283]], "relaxed_in": "r²SCAN+U (U = 1 eV on V)", "before_relaxation": {"source": "a calculated one from the Materials Project", "space_group": "Cm", "cell": {"a": 12.299, "b": 3.747, "c": 6.613, "beta": 106.56}, "sites": [["Nb", "2a", 0, 0, 0], ["V", "2a", 0.0913, 0, 0.5852], ["V", "2a", 0.2931, 0, 0.9551], ["V", "2a", 0.3843, 0, 0.5353], ["O", "2a", 0.0598, 0, 0.2806], ["O", "2a", 0.1332, 0, 0.9035], ["O", "2a", 0.2524, 0, 0.6451], ["O", "2a", 0.3297, 0, 0.2754], ["O", "2a", 0.4568, 0, 0.9262], ["O", "2a", 0.5539, 0, 0.5749], ["O", "2a", 0.8257, 0, 0.9794], ["O", "2a", 0.9256, 0, 0.6163]]}}, "values": {"formation_energy_eV_per_atom": -2.62, "energy_above_hull_meV_per_atom": 30, "band_gap_eV": 1.08, "gap_is_direct": false, "least_direct_gap_eV": 1.14, "density_g_per_cm3": 4.25, "volume_Å3_per_atom": 12.18, "magnetic_order": "antiferromagnetic", "kind_of_order_is_decided_in_this_method": true, "net_moment_μB_per_formula_unit": 0.0, "dimensions_of_bonding": 3, "is_polar": true, "nearest_neighbours_Å": {"V–O": 1.64, "Nb–O": 1.8}, "neighbours": {"Nb": "6 O (5 at 1.80 to 1.99 and 1 at 2.35 Å) [NbO₆ octahedron, uneven bonds, angles 74 to 103°]", "V1": "6 O at 1.76 to 2.09 Å [VO₆ octahedron, uneven bonds, angles 76 to 105°]", "V2": "6 O at 1.88 to 2.11 Å [VO₆ octahedron, uneven bonds, angles 77 to 103°]", "V3": "6 O (1 at 1.64, 4 at 1.92 to 2.07 and 1 at 2.47 Å) [VO₆ octahedron, uneven bonds, angles 74 to 107°]", "O1": "1 Nb at 1.80 Å and 1 V at 1.89 Å (Nb–O–V 169°)", "O2": "2 V at 1.88 and 2.07 Å and 1 Nb at 1.91 Å", "O3": "3 V (1 at 1.76 and 2 at 2.07 Å)", "O4": "2 V at 1.64 and 2.00 Å (166° apart)", "O5": "2 Nb at 1.97 Å and 2 V at 2.11 and 2.47 Å", "O6": "3 V (1 at 1.92 and 2 at 1.96 Å)", "O7": "2 V at 1.95 Å and 1 Nb at 1.99 Å", "O8": "3 V (2 at 2.00 and 1 at 2.09 Å) and 1 Nb at 2.35 Å"}, "shortest_distances_of_other_pairs_Å": {"V–V": 2.98, "Nb–V": 3.1, "Nb–Nb": 3.79}, "lowest_mixture_of_other_formulas": [{"formula": "NbVO4", "space_group": "C2/m", "share_of_atoms": 0.5, "formation_energy_eV_per_atom": -2.834, "structure_is_from": "OQMD"}, {"formula": "VO2", "space_group": "P2_1/c", "share_of_atoms": 0.5, "formation_energy_eV_per_atom": -2.465, "structure_is_from": "our own calculations"}], "energy_above_that_mixture_meV_per_atom": 30}, "notes_on_the_results": {"notes": ["Through its 6 O, Nb shares edges with 5 V, and corners with 2 Nb (Nb–O–Nb 149°) and 2 V. Through its 6 O, V1 shares edges with 1 Nb and 3 V, and corners with 1 Nb and 3 V (V–O–V 149 to 150°). Through its 6 O, V2 shares edges with 2 Nb and 2 V, and corners with 1 Nb and 3 V (V–O–V 153 to 166°). Through its 6 O, V3 shares edges with 2 Nb and 3 V, and corners with 4 V (V–O–V 143 to 166°).", "Occupations of the d shells' natural orbitals, out of 1 for each spin, with U = 1 eV on V: V1, majority 0.96, 0.34, 0.33, 0.28, 0.21 and minority 0.29, 0.26, 0.18, 0.17, 0.12; V2, majority 0.95, 0.94, 0.27, 0.22, 0.16 and minority 0.22, 0.20, 0.12, 0.09, 0.08; V3, majority 0.95, 0.35, 0.32 × 2, 0.25 and minority 0.29, 0.25, 0.21, 0.20, 0.08.", "The electrons with a U may settle in several states, and this is the lowest that a search found in this cell."]}, "run_times": {"relaxation_and_ground_state": ["r²SCAN+U single point, 10 runs: from 10 s (12 atoms, 135 k-points, light settings) to 21 s (12 atoms, 135 k-points, spin-polarised, light settings) on 4 vCPUs (AMD EPYC), summing to 2.7 min.", "r²SCAN+U single point, 24 runs (spin-polarised): from 12 s (24 atoms, 64 k-points, light settings) to 49 s (48 atoms, 32 k-points, light settings) on 16 vCPUs (AMD EPYC), summing to 8.3 min.", "r²SCAN+U search for the lowest filling of the orbitals, 2 runs (spin-polarised, light settings): 18 s (24 atoms, 12 k-points) and 30 s (12 atoms, 16 k-points) on 4 vCPUs (AMD EPYC).", "r²SCAN+U relaxation, 4 runs (spin-polarised): from 31 s (24 atoms, 36 k-points, 8 steps) to 58 s (24 atoms, 75 k-points, 8 steps) on 16 vCPUs, summing to 2.5 min.", "r²SCAN+U single point with band energies, 2 runs (24 atoms, 144 k-points, spin-polarised): 31 s (bands at 44 k-points) and 51 s (bands at 100 k-points) on 16 vCPUs (AMD EPYC).", "Together these used 3.5 vCPU-hours."]}}